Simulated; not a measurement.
{"step": "SiH2Cl2* → SiH2Cl* + Cl*", "covered_by": "F*, 12 in the cell, or 12.3 a nm²", "face": "CsCl-type RuSi(110)", "about": "Part of a network of reactions for the thermal atomic layer deposition of RuSi on itself. The slab was cut from the crystal at rev-vdW-DF2's lattice (a = 2.931 Å), and is 6.3 Å thick, with its lowest 50% of atoms held and Ru and Si outermost. In rev-vdW-DF2 it had the lowest surface energy of 8 endings of 5 low-index faces that aren't polar, each in its smallest cell, at chemical potentials midway between those of the film's equilibria with its two neighbouring solids. In rev-vdW-DF2's tests of this slab with Cl, CO and an adatom, a finer k-mesh than the energies' moved an energy of adsorption by up to 0.03 eV (1.5%), a wider cell (where the site was the same) by 0.02 eV (1.1%), and more held layers by 0.04 eV (2.2%), where the percentages are of those energies' mean size. The film is taken to be this form of the crystal, though it may grow in another, or be amorphous.", "method": "Plane-wave PAW DFT in our DFT code. rev-vdW-DF2 made the structures and vibrations, from starts that learned potentials proposed, and r²SCAN+rVV10, optB88-vdW and RPBE are single points on those structures. optB88-vdW is close kin to rev-vdW-DF2, so their agreement shows little. RPBE has no dispersion, so it binds large fragments too weakly, to the slab and to each other. A star marks what is adsorbed. Energies are electronic, with no zero-point energy unless they say so. PET-MAD ran with D3 dispersion. The slab is Ru32Si32, with its lowest 32 atoms held, in a cell of 0.97 nm² by 25 Å, with a dipole correction. Its k-mesh is 2×2 shifted for structures and 3×3 for energies, which are extrapolated from a Gaussian smearing of 0.2 eV. Each energy had a search for lower electronic states. rev-vdW-DF2's also tested for a magnet, and the other methods have spin only where it found one. In a bond or a structure the slab's atoms are marked (s) and the layer's (l), and z is from the slab's highest atom under the layer alone. Atoms count as bonded within 1.22 times the sum of their covalent radii plus 0.1 Å, and hollows of different stacking aren't told apart. Wavenumbers are with the slab held still, so by the reduced mass the stretch of a bond to one of its atoms is too low, by up to about half where that atom is much the lighter. The layer is held still too, so the stretch of a heavy atom's bond to one of its light atoms can be several times too low. The layer's copies are spectators, and whatever the equation names is added to them. Every structure has that same count, which stay whole on the slab but are arranged anew, and its energy is taken against the layer alone, as its own search arranged it, which needn't be the lowest way. What is added can squeeze the spectators into the rest of a small cell, which can cost more than on a wide face at this coverage. Only a metal atom that is added, bare or in a complex, may bond to spectators, and not if one of its ligands is their like. Any other bond to one counts as another species, and so as another step. Whether such a layer would form, or last at a process's temperature, isn't tested here. Each reactant and product is at its lowest found, in a cell of its own with the whole layer. But SiH2Cl2* was sought by landing the free molecule, so a lower form may lie behind a barrier. A path may pass through such a form, and the values still count from the given one.", "the_layer_alone_in_rev-vdW-DF2": {"copies_by_their_bonds": {"F to 1 Si": 10, "F to 1 Ru and 1 Si": 2}, "it_rebuilds_the_face": "It moves atoms of the slab by up to about 1.7 Å."}, "search": "The learned potential PET-MAD began 18 scans and 40 guesses with the bonds half made, tried tops in 64 further arrangements of the spectators, and refined the lowest.", "known_errors": ["Against 15 barriers of small molecules on Ru, Rh, Ir and NiAl, derived from measurements (three are those of functionals that match molecular beams, one of them RPBE), the mean absolute error was 0.41 eV (46% of the mean size) in rev-vdW-DF2, 0.50 (55%) in r²SCAN+rVV10, 0.35 (39%) in optB88-vdW and 0.16 (18%) in RPBE. On average rev-vdW-DF2 put the 7 from the gas 0.56 eV (77%) too low, the 5 splittings on the surface 0.29 eV (31%) too low and the 3 recombinations 0.28 eV (22%) too high. In rev-vdW-DF2, 29 differences between them of over 0.2 eV (0.87 on average) were 58% off, and 86% had the right sign. So rev-vdW-DF2 missed our pass mark (0.2 eV and 25%, with differences under 50% off and 85% right in sign). RPBE met it. Trends between faces are barely tested. No measured case had a halogen, a precursor or a large ligand, or was on Mo or a silicide.", "That check is of clean faces. Among spectators only two values were checked, water's binding among O on Ru and CO's barrier to burning among O on Rh (with 0.44 of a layer, against the measured 0.5), and the mean absolute error was 0.18 eV (20% of the mean size) in rev-vdW-DF2, 0.33 (37%) in r²SCAN+rVV10, 0.18 (21%) in optB88-vdW and 0.27 (30%) in RPBE. These are too few for a pass.", "A lower arrangement may exist. A fragment that is no step's reactant has seldom had such a start.", "Of 161 random states and tops on covered faces, a search twice as long from another seed found one lower by over 0.1 eV for 29 (18%), by 1.12 eV at most, and only a higher one for 25. It found one for 1 of the 2 that had none.", "In 14 random cases with no spin in the narrower cells, VASP's r²SCAN+rVV10 gave the saddles' heights over their two ends within 0.008 eV of this program's on average (1.0% of their mean size), and 0.04 eV at worst."], "outcome": "Its barrier is unknown, which doesn't show that the step is slow. At the top that was found, a spectator had reacted or been pushed off, or an atom of the slab had left its site. That may mean that the layer leaves it no room or reacts with it, or only that the search failed.", "reaction_energy_eV": {"covered": {"rev-vdW-DF2": -0.19, "r²SCAN+rVV10": -0.12, "optB88-vdW": -0.17, "RPBE": 0.07, "range": "0.26 eV, 189% of their mean size (0.07 eV without RPBE)", "signs": "differ, but only by RPBE's"}, "clean": {"rev-vdW-DF2": 0.29, "r²SCAN+rVV10": 0.38, "optB88-vdW": 0.24, "RPBE": 0.38}}, "doubts": ["Some of these results are doubtful; see the notes after them."], "notes_on_the_results": {"doubts": ["SiH2Cl2*, with the layer, moves an atom of the slab by about 2.27 Å, so it doesn't simply lie on the face as that was cut.", "In rev-vdW-DF2 4 of 6 starts of SiH2Cl2* didn't stay as they were. The lowest of those moved an atom of the surface by 2.3 Å, 0.93 eV below the given state, which may be short-lived.", "On PET-MAD 23 of 112 starts of SiH2Cl2* broke up, so it may split where it reaches the slab, as most of those starts put it in a ready hole in the layer. Its state is only the lowest that stayed whole.", "In rev-vdW-DF2 1 of 2 starts of SiH2Cl2* on the clean face didn't stay as they were. The lowest of those became SiHCl2* + H*, 0.47 eV above the given state, which may be short-lived.", "On PET-MAD 55 of 112 starts of SiH2Cl2* on the clean face broke up, so it may split as it lands. Its state is only the lowest that stayed whole.", "Cl*, with the layer, moves an atom of the slab by about 2.26 Å, so it doesn't simply lie on the face as that was cut.", "SiH2Cl*, with the layer, moves an atom of the slab by about 1.89 Å, so it doesn't simply lie on the face as that was cut.", "In rev-vdW-DF2 3 of 5 starts of SiH2Cl* didn't stay as they were. The lowest of those moved an atom of the surface by 2.4 Å, 0.80 eV below the given state, which may be short-lived."]}, "run_times": ["a search for a fragment's layers with the learned potential PET-MAD (84 atoms): 1,757 s on 16 vCPUs (AMD EPYC).", "anneals by molecular dynamics, and relaxations with a learned potential, and not DFT (76 atoms): 115 s on one shared H100.", "relaxations with a learned potential, and not DFT (76 atoms): 3 s on one shared H100.", "rev-vdW-DF2 relaxation of a slab in our DFT code, 4 runs (76 atoms): 64 to 122 s each on 16 vCPUs (AMD EPYC).", "rev-vdW-DF2 single point on a slab in our DFT code, with a search for lower electronic states, 3 runs (76 to 81 atoms): 27 to 317 s each on 16 vCPUs (AMD EPYC, Intel Xeon).", "a search for a fragment's poses with the learned potential PET-MAD (69 atoms): 627 s on 16 vCPUs (AMD EPYC).", "a search for a step's saddles with the learned potential PET-MAD, 2 runs (69 to 81 atoms): 557 to 2,143 s each on 16 vCPUs (AMD EPYC, Intel Xeon).", "a search for a fragment's poses among spectators with the learned potential PET-MAD (81 atoms): 1,155 s on 16 vCPUs (Intel Xeon).", "rev-vdW-DF2 search for a saddle and its ends in our DFT code, with the learned potential PET-MAD choosing the steps (81 atoms): 598 s on 16 vCPUs (AMD EPYC).", "r²SCAN+rVV10 single point on a slab in our DFT code, with a search for lower electronic states, 2 runs (76 to 81 atoms): 138 to 262 s each on 16 vCPUs (AMD EPYC, Intel Xeon).", "optB88-vdW single point on a slab in our DFT code, with a search for lower electronic states, 2 runs (76 to 81 atoms): 39 to 81 s each on 16 vCPUs (AMD EPYC, Intel Xeon).", "RPBE single point on a slab in our DFT code, with a search for lower electronic states, 2 runs (76 to 81 atoms): 33 to 39 s each on 16 vCPUs (AMD EPYC, Intel Xeon).", "rev-vdW-DF2 relaxation of a held top in our DFT code, with the learned potential PET-MAD choosing the steps (81 atoms): 378 s on 16 vCPUs (Intel Xeon).", "rev-vdW-DF2 force constants of an adsorbate by finite differences in our DFT code (81 atoms): 486 s on 16 vCPUs (Intel Xeon)."]}